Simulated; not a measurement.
{"formula": "TaGa2", "space_group": "I4_1/amd", "property": "plasma frequency and Fermi velocity", "method": {"name": "r²SCAN", "program": "The DFT code and BoltzTraP2 26.3.1", "known_error": "In our tests on 28 metals, its plasma frequencies missed the measured ones by 13% in the median and were mostly too high, most of all in the magnets Fe and FeSn, at 1.7 and 2.6 times the measured."}, "notes": ["BoltzTraP2 interpolated the bands from 684 irreducible k-points. The sums over the Fermi surface are at 300 K, without spin–orbit coupling. The plasma frequency is Drude's, unscreened. All electrons are taken to have one mean free path λ, which isn't calculated. Correlations that make electrons heavier are left out."], "values": {"plasma_frequency_eV": 3.21, "rms_fermi_velocity_1e5_m_per_s": 4.92, "resistivity_times_mean_free_path_1e-16_ohm_m2": 24.9, "lowest_plasma_frequency_eV": 2.35, "highest_plasma_frequency_eV": 3.56, "resistivity_times_mean_free_path_along_best_axis_1e-16_ohm_m2": 20.3, "resistivity_times_mean_free_path_along_worst_axis_1e-16_ohm_m2": 44.7}, "structure": {"origin_choice": 2, "cell": {"a": 3.819, "c": 26.263}, "sites": [["Ta", "8e", 0, 0.25, 0.3026], ["Ga", "8e", 0, 0.25, 0.1252], ["Ga", "8e", 0, 0.25, 0.7833]], "relaxed_in": "r²SCAN", "starting_structure": "a calculated one from the Alexandria database"}, "ground_state": {"method": "r²SCAN", "program": "dft", "energy_above_hull_meV_per_atom": 83, "magnetic_order": "none"}, "notes_on_the_results": {"notes": ["The plasma frequency is 3.56 eV in the ab plane and 2.35 along c, with a root mean square of 3.21. On their own k-mesh, these sums have 0.26 states per eV and atom at the Fermi level.", "The resistivity times λ is 20.3 × 10⁻¹⁶ Ω m² in the ab plane and 44.7 along c, with a harmonic mean of 24.9.", "The remaining notes are on the crystal's structure and ground state.", "Another structure of this formula, one from Alexandria in space group Cmcm, lies 60 meV per atom below the crystal."]}, "run_times": {"this_property": ["r²SCAN single point with band energies (12 atoms, 256 k-points, bands at 51 k-points): 20 s on 4 vCPUs (Intel Xeon).", "r²SCAN single point with band energies, 6 runs (12 atoms, 256 k-points): from 4 s (bands at 119 k-points) to 37 s (bands at 320 k-points) on 16 vCPUs, summing to 1.8 min.", "BoltzTraP2, band interpolation and Boltzmann transport, 4 runs (12 atoms, 4 bands): from 3 s (51 irreducible k-points) to 6 s (684 irreducible k-points) on 4 vCPUs (Intel Xeon), summing to 16 s.", "Together these used 32 vCPU-minutes."]}}